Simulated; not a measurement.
{"film": "amorphous InGaZnO₄", "defect": "an oxygen vacancy", "series": "Oxygen vacancies in amorphous InGaZnO₄, from site to site", "method": "Plane-wave PAW DFT in our DFT code, at the one k-point (¼, ¼, ¼) and at the film's own fixed lattice. r²SCAN found the structures, with the middle of a smooth cutoff at 330 eV in the searches and then at 540 eV. HSE06, DD-PBE0 and HISS are single points at those structures, at 510 eV. DD-PBE0 has 1/ε∞ = 0.276 of exact exchange, by the film's calculated ε∞, and HISS is a double range-separated hybrid. An even number of electrons was relaxed without spin, and then tested for a lower magnetic state in r²SCAN, but in the hybrids only at saddles with a narrow gap. \"HSE06, relaxed\" is no single point, but has each structure converged again in HSE06. At each charge DFT relaxed starting structures about the site, and for a full shell that stayed there a learned potential proposed more. The lowest form at the site was taken, which needn't be the lowest in the cell. Where hops were searched, it then settled, step by step, into any lower minimum that it reaches with its electrons kept, either over less than 0.2 eV or, if that minimum is no hop away, by a way no higher than its lowest hop. Values are for the settled form unless they say otherwise. A vacancy lies at that O site of the perfect film which is left over when all O are matched to those by the least movement, so it can move while trapped electrons stay on some of the same metals. An ionised one often settles at another site, and its main level then includes that move. Annealing, which wasn't done, would let an ionised one find lower sites and the glass close up further about it, and so raise its levels. A formation energy has the Fermi level at the conduction edge, counts O from ½O₂ and H from ½H₂ at rest, and has Kumagai and Oba's correction for a charge's images. A level (q/q′) is the Fermi level at which those charges tie. Levels are counted from the same method's conduction edge in the perfect cell, with its atoms at rest, so a negative one is in the gap and a positive one in the band. That edge is at Γ, from a 2×2×2 mesh. Electrons that spread over more than a quarter of the atoms are the band's, and give no value. Atoms' shares and charges, lengths and harmonic wavenumbers are r²SCAN's. A free energy adds the ideal gas and three modes for each atom that comes or goes, and no other change in the film's vibrations or edges. To see whether the glass itself had relaxed, each full shell's form was undone, with any missing O put back in the best of up to 25 holes. A form one hop away wasn't, and may include such a gain. It's the end of one of the lowest few hops, and others may end lower. In, Ga and Zn count as bonded to O within 2.65, 2.35 and 2.5 Å, and to H within 2.45, 2.2 and 2.25. A bond to O is broken or made if it passes that by 0.15 Å on both sides. Coordinates are in Å from the O, the vacant site, the H or the middle of two H.", "film's_making": "The film is modelled by 8 cubic, periodic and stoichiometric cells of 168 atoms, with no surface and no hydrogen of their own. A learned potential cooled each from a melt, at 10 K/ps from 1,900 to 700 K, at no pressure. r²SCAN relaxed the cells to zero pressure, though a cube keeps a shear stress of about 1 GPa, and aged them: it put a vacancy (neutral, and +2) or a proton at each O, or a hydride beside each metal atom, relaxed, undid that and relaxed again, and kept any form that was over 0.04 eV lower with no O–O or metal–metal bond. A wider search can still find lower ones. A sputtered or ALD film isn't made so, and its structure may differ.", "known_errors": "At 34 sites r²SCAN's search was repeated with twice the effort and another seed. Of their 60 forms, 49 kept their energy within 0.05 eV. Seven came out lower, by up to 0.4 eV (about 30% of r²SCAN's gap), and four higher, by up to 0.75. Forms in five compositions were relaxed again in cells eight times as large, in r²SCAN at the lower cutoff and with no new search. Some bare vacancies then gave their electrons to the band, and fell by 0.4 to 1.5 eV (30% of r²SCAN's gap or more), so the small cell can hold forms that a film wouldn't. They were all three neutral ones whose filled level lay within 0.3 eV of the conduction edge, three of 13 from there to 0.7, and seven of nine at +1 within 0.6, but none of 13 deeper forms. With electrons kept at the defect, 39 levels moved by 0.05 eV (root mean square; 4% of that gap), and 81 formation energies by 0.06, but 20 others, in which more than five atoms move over 0.5 Å, by 0.18 (15%). At the same structures, 16 r²SCAN levels differed in VASP by 0.04 eV, and 40 formation energies by 0.07 (root mean squares; 3 and 5% of the gap). From each method's conduction edge, 29 levels lay on average 0.57 eV higher in r²SCAN than in the RPA with G₀W₀'s edge, and 0.40 higher in HSE06 (19 and 14% of G₀W₀'s gap). DD-PBE0's and HISS's differed from the RPA's by 2 and 5% of it (root mean squares), though their gaps are 17% wider. Where the ionised vacancy barely stays at its site, how far it settles depends on the search. ", "lab_check": "We found no measured thermodynamic level or formation energy of this defect in an amorphous film, so those and their trends with composition are unchecked. In crystalline ZnO, each method makes the vacancy deep, with no stable +1 charge, as is observed. Its filled level's depth there was 32% (1.0 eV) less than its absorption peak's energy in HSE06, which misses our bar of 0.8 eV, and 9 to 11% less in DD-PBE0 and HISS. With no bar set, 53 neutral vacancies' filled levels in amorphous InGaZnO₄ were compared with the mean optical depths of states in two sorts of transistor, which were put down to vacancies only by comparison with DFT. On average HSE06's were 17 and 31% too shallow, DD-PBE0's 36 and 13% too deep, and HISS's within 15%. HSE06's gap of amorphous InGaZnO₄ is 21% under measured ones, and DD-PBE0's and HISS's are 8 to 9% over.", "cell": {"atoms": "In24 Ga24 Zn24 O96", "side_Å": 12.92, "film's_density_g/cm³": 5.84}, "site": "cell 3, site 119 (InGaZn2), an O that was chosen at random, apart from its cell's others", "that_O_in_the_perfect_film": {"its_metals_(and_how_many_O_each_has)": "Ga at 1.86 Å (4 O), Zn at 2.03 Å (5 O), Zn at 2.16 Å (5 O), In at 2.26 Å (6 O)", "Bader_charge_e": -1.32, "electron's_potential_energy_over_the_mean_at_O_eV": -0.11, "atoms_within_3.5_Å_xyz": "O 0.00 0.00 0.00; Ga -1.78 -0.41 0.35; Zn 1.36 0.35 1.47; Zn 0.64 -1.71 -1.15; In 0.88 1.52 -1.43; O 1.19 -0.38 -2.50; O 2.18 1.77 0.23; O -2.29 -1.60 -0.89; O 0.54 -2.93 0.34; O 0.60 -0.79 2.87; O -2.77 1.15 0.50; O -2.05 -1.20 2.06; O -0.81 2.95 -1.09; In -0.28 -2.56 2.18; Ga -2.47 2.04 -1.15; Zn -1.63 -1.13 -2.78"}, "cell's_gap_eV": {"r²SCAN": 1.26, "HSE06": 2.38, "DD-PBE0": 3.33, "HISS": 3.27, "HSE06, relaxed": 2.4}, "calculated_static_permittivity_in_the_correction": 13.1, "charges": [{"charge": "+2", "starting_structures": "28, of which 6 went to another place or bonding", "has_settled_at_another_O_site": {"its_metals_(and_how_many_O_each_has)": "Zn at 1.96 Å (5 O), In at 2.09 Å (5 O), In at 2.11 Å (6 O), Zn at 2.49 Å (5 O)", "Bader_charge_e": -1.28, "electron's_potential_energy_over_the_mean_at_O_eV": 0.36}, "from_the_chosen_site_Å": 3.04, "film's_change": {"furthest_move": "O by 2.78 Å", "move_over_0.5_Å": "9 O and 1 In", "bonds_broken": "4 In–O, 2 Ga–O and 2 Zn–O", "bonds_made": "3 In–O, 3 Ga–O and 4 Zn–O"}, "atoms_within_3.5_Å_xyz": "O 0.95 -1.54 0.70; Zn 0.71 1.46 -1.19; O -0.85 2.01 0.25; In -0.77 -1.98 -0.57; In 0.43 -0.35 2.42; O -2.40 -0.54 -0.68; Zn -2.33 0.83 0.78; O 2.42 0.12 -1.15; O -0.50 0.81 -2.58; O -1.69 -0.40 2.27; O 1.68 1.26 2.25; Ga 0.35 2.65 1.64; Zn 2.60 -1.75 -0.39; Zn 2.82 1.37 0.46; O 1.60 2.80 0.14; O -0.04 -2.09 -2.50; Ga -2.28 0.34 -2.36", "formation_energy_eV": {"r²SCAN": 2.54, "HSE06": 2.74, "DD-PBE0": 3.59, "HISS": 3.76, "HSE06, relaxed": 2.82}, "of_which_the_images'_correction_in_r²SCAN_eV": 0.43, "a_lower_form_one_hop_away": {"hop": "the vacancy moves", "barrier_in_r²SCAN_eV": 0.64, "formation_energy_eV": {"r²SCAN": 1.96, "HSE06": 2.22, "DD-PBE0": 3.08, "HISS": 3.34, "HSE06, relaxed": 2.28}}, "formation_energy_at_the_chosen_site,_before_it_settles_eV": {"r²SCAN": 3.0, "HSE06": 3.15, "DD-PBE0": 4.0, "HISS": 4.18, "HSE06, relaxed": 3.22}}, {"charge": "+1", "starting_structures": "7, of which 1 gave electrons to the conduction band", "trapped_electrons": {"of_the_highest_filled_level": "Ga with 3 O has 27% (and gains 0.48 e), Zn with 4 O has 6% (and gains 0.10 e)", "closest_of_those_metals": "Ga–Zn at 3.56 Å, against 3.42 in the perfect film"}, "film's_change": {"furthest_move": "O by 0.84 Å", "move_over_0.5_Å": "1 O", "bonds_broken": "1 In–O and 1 Ga–O", "bonds_made": "1 Ga–O and 1 Zn–O"}, "trapped_electrons'_Kohn–Sham_level_eV": {"r²SCAN": -0.33, "HSE06": -0.77, "DD-PBE0": -1.59, "HISS": -1.24, "HSE06, relaxed": -0.88}, "formation_energy_eV": {"r²SCAN": 4.12, "HSE06": 4.17, "DD-PBE0": 4.63, "HISS": 4.9, "HSE06, relaxed": 4.23}, "of_which_the_images'_correction_in_r²SCAN_eV": 0.1}, {"charge": "0", "starting_structures": "35", "trapped_electrons": {"of_the_highest_filled_level": "Ga with 3 O has 22% (and gains 0.76 e), Zn with 3 O has 17% (and gains 0.39 e)", "closest_of_those_metals": "Ga–Zn at 2.51 Å, against 3.42 in the perfect film"}, "film's_change": {"furthest_move": "Zn by 0.99 Å", "move_over_0.5_Å": "3 Zn and 3 O", "bonds_broken": "2 Ga–O and 3 Zn–O", "bonds_made": "1 Ga–O and 3 Zn–O"}, "atoms_within_3.5_Å_xyz": "Ga -1.60 -0.28 0.49; Zn 0.43 0.68 1.62; O 0.49 -0.16 -2.19; Zn 0.62 -1.83 -1.26; In 0.95 1.71 -1.34; O 1.77 1.72 0.55; O -2.15 -1.46 -0.81; O 0.59 -2.90 0.31; O 0.86 -0.85 2.82; O -2.89 1.11 0.46; Zn -1.52 -0.96 -2.69; O -2.06 -1.19 2.20; O -0.87 2.98 -1.09; In -0.26 -2.49 2.16; Ga -2.53 2.02 -1.13", "trapped_electrons'_Kohn–Sham_level_eV": {"r²SCAN": -0.43, "HSE06": -0.99, "DD-PBE0": -1.83, "HISS": -1.47, "HSE06, relaxed": -1.08}, "formation_energy_eV": {"r²SCAN": 4.09, "HSE06": 3.93, "DD-PBE0": 4.01, "HISS": 4.43, "HSE06, relaxed": 3.95}}], "level_(+2/0)_from_the_conduction_edge_eV": {"r²SCAN": 0.78, "HSE06": 0.6, "DD-PBE0": 0.21, "HISS": 0.33, "HSE06, relaxed": 0.56}, "that_level_with_the_lower_forms_one_hop_away_eV": {"r²SCAN": 1.07, "HSE06": 0.86, "DD-PBE0": 0.46, "HISS": 0.54, "HSE06, relaxed": 0.83}, "stable_charge_at_the_conduction_edge,_before_any_hop": {"r²SCAN": "+2", "HSE06": "+2", "DD-PBE0": "+2", "HISS": "+2", "HSE06, relaxed": "+2"}, "those_methods_agree_on_it": true, "levels_with_every_charge_at_the_chosen_site_eV": {"(+2/0)": {"r²SCAN": 0.55, "HSE06": 0.39, "DD-PBE0": 0.01, "HISS": 0.12, "HSE06, relaxed": 0.36}, "(+2/+1)": {"r²SCAN": 1.12, "HSE06": 1.02, "DD-PBE0": 0.63, "HISS": 0.72, "HSE06, relaxed": 1.01}, "(+1/0)": {"r²SCAN": -0.03, "HSE06": -0.23, "DD-PBE0": -0.61, "HISS": -0.47, "HSE06, relaxed": -0.28}}, "correlation_energy_U_there,_the_second_electron's_level_less_the_first's_eV": {"r²SCAN": -1.15, "HSE06": -1.25, "DD-PBE0": -1.24, "HISS": -1.19, "HSE06, relaxed": -1.29}, "notes": ["At charge +2, the film doesn't go back once the defect is undone, but in r²SCAN stays 0.08 eV over where it began.", "At charge +1, in r²SCAN, the highest filled level lies over the conduction edge or within 0.6 eV of it, so in a larger cell the band may take its electrons."], "note_on_the_runs": "A run of rough relaxations has up to four, with the time of all and the steps of the longest.", "run_times": ["rough r²SCAN relaxations of a search, in our DFT code, 12 runs (167 to 168 atoms): 67 to 689 s each on 4 vCPUs (AMD EPYC, Intel Xeon).", "relaxations with a learned potential, and not DFT, 2 runs (167 atoms): 8 to 9 s each on one shared H100.", "rough r²SCAN relaxations of a search, in our DFT code, 34 runs (167 to 168 atoms): 57 to 728 s each on 8 vCPUs (AMD EPYC, Intel Xeon).", "r²SCAN relaxation and single point, in our DFT code, 6 runs (167 to 168 atoms): 182 to 1,017 s each on 8 vCPUs (AMD EPYC, Intel Xeon).", "single points in HSE06, DD-PBE0, HISS, with the search for lower states, in our DFT code, 4 runs (167 to 168 atoms): 37 to 39 s each on one H200.", "HSE06 relaxation and single point, in our DFT code, 4 runs (167 to 168 atoms): 22 to 26 s each on one H200.", "single points in HSE06, DD-PBE0, HISS, with the search for lower states, in our DFT code (167 atoms): 130 s on one H100.", "HSE06 relaxation and single point, in our DFT code (167 atoms): 50 s on one H100.", "the molecule O₂ in each method, in our DFT code (2 atoms): 231 s on 8 vCPUs (AMD EPYC).", "r²SCAN force constants by finite differences, in our DFT code (168 atoms): 230 s on 8 vCPUs (AMD EPYC).", "single points in r²SCAN, HSE06, DD-PBE0, HISS, with the search for lower states, in our DFT code (168 atoms): 125 s on one H200.", "single points in HSE06, with the search for lower states, in our DFT code (168 atoms): 37 s on one H200."]}